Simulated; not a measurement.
{"formula": "Sr2LaGa11O20", "space_group": "Cm", "property": "electric field gradients and quadrupole couplings", "method": {"name": "r²SCAN", "program": "dft", "known_error": "In our tests on 74 crystals, 83 quadrupole couplings of various elements lay typically 10% from the measured ones, and within 25% four times in five, though small ones can be far off."}, "notes": ["The gradients are for atoms at rest. Vzz is the tensor's principal value of largest size. A coupling is the size of eQVzz/h, for the isotope's tabulated quadrupole moment Q (Stone, IAEA, INDC(NDS)-0833, 2021). A site's number counts its element's sites in the structure's order.", "The remaining notes are on the crystal's structure and ground state.", "The gap in r²SCAN is typically 20 to 30% too narrow, by our tests."], "caution": "Some of these results are doubtful; see the notes after them.", "structure": {"cell": {"a": 15.292, "b": 11.657, "c": 5.089, "beta": 108.03}, "sites": [["Sr", "2a", -0.004, 0, 0.0175], ["Sr", "2a", 0.2738, 0, 0.2961], ["La", "2a", 0.5632, 0, 0.5754], ["Ga", "2a", 0.7781, 0, 0.2927], ["Ga", "4b", 0.1384, 0.1353, 0.6445], ["Ga", "4b", 0.1421, 0.2829, 0.1303], ["Ga", "4b", 0.28, 0.3675, 0.7909], ["Ga", "4b", 0.4203, 0.2861, 0.4495], ["Ga", "4b", 0.4235, 0.1372, 0.9317], ["O", "2a", 0.1935, 0, 0.7876], ["O", "2a", 0.3811, 0, 0.7705], ["O", "2a", 0.7083, 0, 0.9053], ["O", "2a", 0.8433, 0, 0.678], ["O", "4b", 0.0206, 0.1344, 0.6529], ["O", "4b", 0.0421, 0.3642, 0.9158], ["O", "4b", 0.1352, 0.1395, 0.2789], ["O", "4b", 0.1952, 0.3836, 0.4101], ["O", "4b", 0.2044, 0.2479, 0.8809], ["O", "4b", 0.3552, 0.3822, 0.1761], ["O", "4b", 0.3572, 0.2492, 0.6983], ["O", "4b", 0.4325, 0.1414, 0.3013]], "relaxed_in": "r²SCAN", "starting_structure": "a calculated one from the Materials Project"}, "values": {"sites": {"Sr1": {"Vzz_1e21_V_per_m2": -5.68, "asymmetry": 0.47, "isotope": "87Sr", "quadrupole_coupling_size_MHz": 41.9, "highest_NQR_line_MHz": 6.86}, "Sr2": {"Vzz_1e21_V_per_m2": -12.5, "asymmetry": 0.45, "isotope": "87Sr", "quadrupole_coupling_size_MHz": 92.5, "highest_NQR_line_MHz": 15.2}, "La": {"Vzz_1e21_V_per_m2": -11.4, "asymmetry": 0.09, "isotope": "139La", "quadrupole_coupling_size_MHz": 56.7, "highest_NQR_line_MHz": 12.2}, "Ga1": {"Vzz_1e21_V_per_m2": -7.21, "asymmetry": 0.3, "Vzz_axis": "towards a neighbouring O", "isotope": "69Ga", "quadrupole_coupling_size_MHz": 29.8, "highest_NQR_line_MHz": 15.1}, "Ga2": {"Vzz_1e21_V_per_m2": -2.13, "asymmetry": 0.9, "Vzz_axis": "at 31° to its shortest bond (to O)", "isotope": "69Ga", "quadrupole_coupling_size_MHz": 8.79, "highest_NQR_line_MHz": 4.95}, "Ga3": {"Vzz_1e21_V_per_m2": 5.97, "asymmetry": 0.1, "Vzz_axis": "at 68° to its shortest bond (to O)", "isotope": "69Ga", "quadrupole_coupling_size_MHz": 24.7, "highest_NQR_line_MHz": 12.4}, "Ga4": {"Vzz_1e21_V_per_m2": 3.06, "asymmetry": 0.25, "Vzz_axis": "at 77° to its shortest bond (to O)", "isotope": "69Ga", "quadrupole_coupling_size_MHz": 12.7, "highest_NQR_line_MHz": 6.39}, "Ga5": {"Vzz_1e21_V_per_m2": 5.25, "asymmetry": 0.46, "Vzz_axis": "at 86° to its shortest bond (to O)", "isotope": "69Ga", "quadrupole_coupling_size_MHz": 21.7, "highest_NQR_line_MHz": 11.2}, "Ga6": {"Vzz_1e21_V_per_m2": 1.93, "asymmetry": 0.62, "Vzz_axis": "at 77° to its shortest bond (to O)", "isotope": "69Ga", "quadrupole_coupling_size_MHz": 7.97, "highest_NQR_line_MHz": 4.24}, "O1": {"Vzz_1e21_V_per_m2": 6.68, "asymmetry": 0.67, "isotope": "17O", "quadrupole_coupling_size_MHz": 4.13, "highest_NQR_line_MHz": 1.15}, "O2": {"Vzz_1e21_V_per_m2": 7.11, "asymmetry": 0.77, "isotope": "17O", "quadrupole_coupling_size_MHz": 4.4, "highest_NQR_line_MHz": 1.21}, "O3": {"Vzz_1e21_V_per_m2": -3.25, "asymmetry": 0.19, "isotope": "17O", "quadrupole_coupling_size_MHz": 2.01, "highest_NQR_line_MHz": 0.6}, "O4": {"Vzz_1e21_V_per_m2": -4.69, "asymmetry": 0.16, "isotope": "17O", "quadrupole_coupling_size_MHz": 2.9, "highest_NQR_line_MHz": 0.867}, "O5": {"Vzz_1e21_V_per_m2": 7.87, "asymmetry": 0.82, "isotope": "17O", "quadrupole_coupling_size_MHz": 4.87, "highest_NQR_line_MHz": 1.33}, "O6": {"Vzz_1e21_V_per_m2": -6.67, "asymmetry": 0.89, "isotope": "17O", "quadrupole_coupling_size_MHz": 4.13, "highest_NQR_line_MHz": 1.11}, "O7": {"Vzz_1e21_V_per_m2": 5.68, "asymmetry": 0.98, "isotope": "17O", "quadrupole_coupling_size_MHz": 3.51, "highest_NQR_line_MHz": 0.933}, "O8": {"Vzz_1e21_V_per_m2": 5.24, "asymmetry": 0.87, "isotope": "17O", "quadrupole_coupling_size_MHz": 3.24, "highest_NQR_line_MHz": 0.875}, "O9": {"Vzz_1e21_V_per_m2": -7.75, "asymmetry": 0.25, "isotope": "17O", "quadrupole_coupling_size_MHz": 4.8, "highest_NQR_line_MHz": 1.42}, "O10": {"Vzz_1e21_V_per_m2": -6.86, "asymmetry": 0.75, "isotope": "17O", "quadrupole_coupling_size_MHz": 4.25, "highest_NQR_line_MHz": 1.17}, "O11": {"Vzz_1e21_V_per_m2": -7.77, "asymmetry": 0.29, "isotope": "17O", "quadrupole_coupling_size_MHz": 4.81, "highest_NQR_line_MHz": 1.42}, "O12": {"Vzz_1e21_V_per_m2": 5.57, "asymmetry": 0.98, "isotope": "17O", "quadrupole_coupling_size_MHz": 3.45, "highest_NQR_line_MHz": 0.916}}}, "ground_state": {"method": "r²SCAN", "program": "dft", "energy_above_hull_meV_per_atom": 8, "magnetic_order": "none"}, "notes_on_the_results": {"notes": ["By Löwdin's projections, Ga1's p orbital along the axis of Vzz holds 0.44 electrons, and the two across it 0.41 each on average; Ga3's p orbital along the axis of Vzz holds 0.40 electrons, and the two across it 0.43 each on average; Ga5's p orbital along the axis of Vzz holds 0.40 electrons, and the two across it 0.43 each on average. These counts move charge from anions to cations, so they compare only between sites with like neighbours, and to about 0.03 electron. In our tests an imbalance of under 0.2 electron followed the gradient poorly.", "Where the asymmetry is near 1, Vzz's sign and axis say little."]}, "run_times": {"this_property": ["r²SCAN single point with electric field gradients (34 atoms, 96 k-points): 36 s on 16 vCPUs (AMD EPYC).", "r²SCAN single point (34 atoms, 96 k-points): 43 s on 16 vCPUs (AMD EPYC).", "Together these used 21 vCPU-minutes."]}}